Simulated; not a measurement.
{"formula": "Ba6SnNb4O18", "space_group": "R-3m", "property": "point defect", "of": {"defect": "N on O's site", "site": ["O", "18h", 0.1635, 0.8365, 0.6944]}, "method": {"name": "r²SCAN supercell at one k-point, searched from several starting structures in PBEsol, relaxed in VASP, given its energies by single points in our DFT code, corrected for its size, and set against HSE06's band edges", "program": "VASP 6.6.1 for the supercells' structures, with our DFT code for their energies, our DFT code for the band edges and the permittivity, our DFT code for the search for higher spins, and pydefect 0.10.1 for the correction", "known_error": "Twenty-four acceptors' levels were 0.26 eV from measured ones on average, and mostly too deep; formation energies were 0.5 eV off for Schottky and Frenkel pairs, nearly all in halides, and a like calculation of neutral oxygen vacancies was 0.8 eV off. All those tests but the oxygen vacancies' had VASP's energies for the supercells, and not our DFT code's. For those energies the cells weren't relaxed again in our DFT code, which would usually change the energies only slightly. A capture's relaxation and emission peak are more sensitive to that."}, "notes": ["The remaining notes are on the crystal's structure and ground state.", "In a wide-gap oxide of Ti, V, Nb, Ta, Mo or W, the gap in r²SCAN is typically 0 to 15% below the measured edge of absorption, by our tests."], "values": {"host_band_gap_eV": 4.76, "stable_charges": null, "transition_levels": [{"charges": "+3/+2", "above_valence_band_eV": null, "below_conduction_band_eV": null}, {"charges": "+2/0", "above_valence_band_eV": null, "below_conduction_band_eV": null}, {"charges": "0/-1", "above_valence_band_eV": null, "below_conduction_band_eV": null}], "formation_energy_with_fermi_level_at_valence_band_top_eV": {"+3": null, "+2": null, "+1": null, "0": 2.85, "-1": 4.58}, "formation_energy_with_fermi_level_in_mid_gap_eV": 2.2, "growth_for_these_energies": {"favours_the_defect": "most", "chemical_potentials_from_elements_at_0_K_eV": {"N": -1.03, "O": -3.31}, "in_equilibrium_with": ["N₂ gas at 1000 K and 1 bar", "elemental Sn", "solid Ba₅Nb₄O₁₅ from the Materials Project", "solid Ba₂SnO₄ from the Materials Project"]}, "unpaired_electrons": {"+3": null, "+2": null, "0": 1, "-1": 0}, "capture_of_a_carrier": {"charge_before": 0, "captures": "electron", "zero_phonon_line_eV": 3.03, "relaxation_energy_eV": 1.27, "mean_phonon_energy_meV": 54, "huang_rhys_factor": null, "classical_barrier_to_nonradiative_capture_eV": null, "emission_peak_if_radiative_eV": 1.76, "emission_width_at_300_K_eV": 0.7}}, "structure": {"cell": {"a": 5.816, "c": 42.607}, "sites": [["Ba", "6c", 0, 0, 0.086], ["Ba", "6c", 0, 0, 0.1864], ["Ba", "6c", 0, 0, 0.3614], ["Sn", "3a", 0, 0, 0], ["Nb", "6c", 0, 0, 0.2762], ["Nb", "6c", 0, 0, 0.4492], ["O", "18h", 0.1635, 0.8365, 0.6944], ["O", "18h", 0.1636, 0.8364, 0.2521], ["O", "18h", 0.1634, 0.8366, 0.5313]], "relaxed_in": "r²SCAN", "starting_structure": "a calculated one from the Materials Cloud three-dimensional crystals database, as copied in the data set Massive Atomic Diversity"}, "ground_state": {"method": "r²SCAN", "program": "our DFT code", "energy_above_hull_meV_per_atom": 0, "magnetic_order": "none"}, "notes_on_the_results": {"notes": ["Charges from +3 to −1 were calculated, in a supercell of 87 atoms whose images lie 10.1 Å apart. There, at one mean-value k-point, away from Γ, VASP relaxed 20 defect structures with PBEsol, and then, with r²SCAN, the best at each charge that the defect held. A relaxation stops, often at its first step in the second functional, once it is predicted to gain under 4 meV more in the first or 8 meV in the second, and that gain is counted. One that runs out of steps may have up to 50 meV left. The size correction (after Kumagai and Oba) uses a static permittivity of 20 to 37 by axis. Of three sites it is on the one that is lowest at a charge of −1, by 0.07 and 0.78 eV in PBEsol. Its other charges were started only there, and on another site its levels may differ.", "Aligned by the mean electrostatic potential, HSE06's valence-band top lies 0.74 eV below r²SCAN's, and its conduction-band bottom 0.31 eV above r²SCAN's, whose gap is 3.72 eV with the supercell's settings. These values leave out spin–orbit coupling, which narrows the ground state's gap by 0.02 eV. Unless it is said below, a deep level stays put while those edges move, so its depth changes by that edge's shift.", "The formation energies and levels are from single points in our DFT code with r²SCAN, at the same k-point, on the structures that VASP relaxed: the perfect cell's and the defect's at charges of +3, +2, +1, 0 and −1. The elements' energies are our DFT code's too, as the chemical potentials are. The structures, the spins, the orbitals that decide which states count and the relaxation that follows a capture are VASP's. So are r²SCAN's own gap and band edges above, and the energy by which the perfect crystal traps a carrier, which therefore compares only roughly with the energies here.", "At a charge of −1, it has 1 Nb at 1.91 Å, 1 Sn at 2.08 Å and 4 Ba at 2.91 to 3.03 Å, where O had 1 Nb at 2.07 Å, 1 Sn at 2.08 Å and 4 Ba at 2.89 to 3.02 Å. At a charge of 0, with one unpaired electron and 67% of the atoms' spin on one N, it has 1 Sn at 2.11 Å, 1 Nb at 2.11 Å and 4 Ba at 2.94 to 3.05 Å, where O had 1 Nb at 2.07 Å, 1 Sn at 2.08 Å and 4 Ba at 2.89 to 3.02 Å. At a charge of +2, with one unpaired electron and 83% of the atoms' spin on one N and one O, it has 1 O at 1.36 Å, 1 Sn at 2.17 Å, 1 Nb at 2.21 Å and 4 Ba at 2.98 to 3.17 Å, where O had 1 Nb at 2.07 Å, 1 Sn at 2.08 Å and 4 Ba at 2.89 to 3.02 Å, and one O atom has moved 1.5 Å towards the defect's site. At a charge of +3, with two unpaired electrons and 76% of the atoms' spin on one N and one O, it has 1 O at 1.28 Å, 1 Sn at 2.26 Å and 3 Ba at 3.06 to 3.12 Å, where O had 1 Nb at 2.07 Å, 1 Sn at 2.08 Å and 4 Ba at 2.89 to 3.02 Å (of which 1 Ba is now 3.10 Å away and 1 Nb is now 2.34 Å away), and one O atom has moved 1.5 Å towards the defect's site.", "Where a closed shell's last filled and first empty orbitals lay close in energy and were at least partly localised, our DFT code relaxed it in r²SCAN both without spin and as a triplet. For the charge of +3, where they lay 0.34 eV apart, the triplet was then relaxed in VASP too, and there it lies 0.17 eV lower than the closed shell, and so takes its place. No state with opposed spins and no net moment was sought.", "At a charge of 0 the defect can capture an electron from the conduction-band bottom, which frees 3.03 eV. The atoms then move, by 2.7 amu^½ Å in mass-weighted distance, and give 1.27 eV to phonons, so the emission peaks at 1.76 eV. Of that relaxation, 0.32 eV is the correction for the cell's size, mostly for the ions' polarisation beyond it. The motion and its forces are only those within the cell. By the forces that set off that motion, the phonons' mean energy is 54 meV. That makes the band 0.62 eV wide at half its height in the cold, and 0.70 eV at 300 K. The classical barrier to capture and the Huang–Rhys factor are too sensitive to the small forces that were left on the initial structure to be given. Any error in HSE06's gap passes into these energies. Stiff modes rule the phonons' mean energy, so a Huang–Rhys factor made from it would be a lower bound. The electron is taken from its band's edge, though by this method it first traps itself in this crystal, by 0.57 eV, which would lower the zero-phonon line by as much. In our tests in GaN, this method's emission peaks were 0.15 to 0.9 eV too low.", "This method gives each carrier all of its band edge's move from r²SCAN to HSE06, or none of it, though a carrier may really take a part. Carriers that several atoms near the defect share are given none, which may leave the calculated state too low at a charge of +3 and +1. So the energy at a charge of +3 turns on that, and isn't settled. That leaves the list of stable charges and the level (+3/+2) unsettled.", "N₂ and O₂ are taken as no richer than at 1000 K and 1 bar, and all else is at 0 K. With the Fermi level near enough to the valence-band top, or less than 0.18 eV below the conduction-band bottom, its energy is below zero, so it would form until it had pushed the Fermi level back.", "By this method, the last hole at a charge of +3 is bound hardly more deeply, if at all, than one that traps itself in the perfect crystal, which gains 0.61 eV with its self-interaction avoided. So it may belong or pass to the host, and that charge may not be stable. Each charge's spin was chosen at a k-point that splits degenerate levels, and in PBEsol unless another came close there or a triplet was run as above, so a higher one may be the true one. Only the nearest neighbours are listed, so longer bonds may be left out. In such a compound of Nb, HSE06's gap may be too wide as well as too narrow, and the levels' depths err with it. The edges' error also passes into the formation energies of charged states, and of those with a shallow or localised carrier.", "With two or more holes, this defect may have a lower structure than the search found, since the atoms around it can then bond or move in more ways than were tried. So the values that this is likeliest to change aren't given, and the others are for the structures that were found."]}, "run_times": {"this_property": ["Our DFT code, r²SCAN single point (29 atoms, 32 k-points): 14 s on 4 vCPUs (AMD EPYC).", "Our DFT code, HSE06 single point with band energies (29 atoms, 16 k-points, bands at 5 k-points): 3.0 min on 16 vCPUs (AMD EPYC).", "Our DFT code, r²SCAN single point with band energies (29 atoms, 50 k-points, bands at 4 k-points): 18 s on 4 vCPUs (AMD EPYC).", "Our DFT code, r²SCAN DFPT Γ-point phonons, permittivity and Born charges with their ground state (29 atoms, 32 k-points, further k-points of its own for the field's response): 1.8 min on 16 vCPUs (AMD EPYC).", "pydefect, finite-size charge corrections, 26 runs: 2 to 3 s each on 4 vCPUs, summing to 70 s.", "Our DFT code, r²SCAN relaxation of a supercell's atoms, to compare its spins, 2 runs (87 atoms, 1 k-point): 5.0 min (4 steps) and 9.5 min (spin-polarised, 6 steps) on 4 vCPUs (Intel Xeon).", "Our DFT code, r²SCAN single point, 6 runs (87 atoms, 1 k-point): from 47 s to 1.7 min (spin-polarised) on 4 vCPUs (Intel Xeon), summing to 7.8 min.", "Its runs, timed or not, include those on the perfect crystal, and any on an element, but not those behind its hull of competing phases."]}}